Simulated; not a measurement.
{"formula": "CaLaPt2Ga2", "space_group": "P-3m1", "property": "relaxed structure and formation energy", "method": {"name": "r²SCAN", "program": "our DFT code", "known_error": "On alloys and other crystals with few anions or none in our tests, it missed measured formation enthalpies by 0.05 eV per atom and volumes by 1.5% on average. Its competing phases and elements may have used any of our builds. Put on one zero, their energies agreed within 0.13 meV per atom in nine of ten, but about one magnetic run in fifty ended in another state."}, "notes": ["A learned potential took the relaxation's first steps, and DFT finished it. No distortion of lower symmetry was looked for, except any that an order of spins or orbitals brings, so the crystal may be unstable against one.", "The values with spin–orbit coupling rest on a further run, with no atom moved. All the others leave it out. In our tests on six compounds, our DFT code and VASP differed by 0.01 eV per atom on average in the coupling's effect on the formation energy.", "The hull is built from a list of measured and predicted phases of these elements, in the same method. Most of those were relaxed by a learned potential and then loosely by DFT, which in a few left the potential's cell as it was.", "In our tests the cohesive energies of 22 transition metals missed by 0.4 eV per atom on average, and a compound carries its elements' errors in proportion.", "The states at the Fermi level are averaged over about 0.1 eV.", "Our list of phases has no other structure of this formula, so none was compared."], "structure": {"cell": {"a": 4.407, "c": 7.76}, "sites": [["Ca", "1a", 0, 0, 0], ["La", "1b", 0, 0, 0.5], ["Pt", "2d", "1/3", "2/3", 0.2445], ["Ga", "2d", "1/3", "2/3", 0.768]], "relaxed_in": "r²SCAN", "before_relaxation": {"source": "a calculated one from the Alexandria database", "space_group": "P-3m1", "cell": {"a": 4.445, "c": 7.752}, "sites": [["Ca", "1a", 0, 0, 0], ["La", "1b", 0, 0, 0.5], ["Pt", "2d", "1/3", "2/3", 0.2499], ["Ga", "2d", "1/3", "2/3", 0.7646]]}}, "values": {"formation_energy_eV_per_atom": -1.02, "energy_above_hull_meV_per_atom": 37, "cohesive_energy_eV_per_atom": 4.86, "band_gap_eV": 0.0, "states_at_fermi_level_per_eV_per_atom": 0.61, "unenhanced_sommerfeld_coefficient_mJ_per_K2_per_mol_of_atoms": 1.45, "density_g_per_cm3": 9.02, "volume_Å3_per_atom": 21.75, "magnetic_order": "none", "formation_energy_with_spin_orbit_eV_per_atom": -1.006, "band_gap_with_spin_orbit_eV": 0.0, "states_at_fermi_level_with_spin_orbit_per_eV_per_atom": 0.59, "dimensions_of_bonding": 3, "is_polar": false, "nearest_neighbours_Å": {"Pt–Ga": 2.55, "Ca–Ga": 3.12, "La–Pt": 3.23}, "neighbours": {"Ca": "6 Ga at 3.12 Å and 6 Pt at 3.17 Å", "La": "6 Pt at 3.23 Å and 6 Ga at 3.29 Å", "Pt": "3 Ga at 2.55 Å, 3 Ca at 3.17 Å and 3 La at 3.23 Å", "Ga": "3 Pt at 2.55 Å, 3 Ca at 3.12 Å and 3 La at 3.29 Å"}, "shortest_distances_of_other_pairs_Å": {"Ca–La": 3.88}, "lowest_mixture_of_other_formulas": [{"formula": "Ca2Pt2Ga", "space_group": "C2/c", "share_of_atoms": 0.417, "formation_energy_eV_per_atom": -1.052, "structure_is_from": "the Materials Project"}, {"formula": "LaPtGa2", "space_group": "Cmcm", "share_of_atoms": 0.333, "formation_energy_eV_per_atom": -1.013, "structure_is_by_analogy": true}, {"formula": "LaPtGa", "space_group": "Pnma", "share_of_atoms": 0.25, "formation_energy_eV_per_atom": -1.123, "structure_is_from": "the Materials Project"}], "energy_above_that_mixture_meV_per_atom": 37}, "notes_on_the_results": {"notes": ["The formation energy is relative to fcc Ca, double hcp La, fcc Pt and α-Ga.", "No lower state came from starting with parallel spins."]}, "run_times": {"relaxation_and_ground_state": ["The learned potential PET-MAD, first guess at the structure, which DFT may not use (6 atoms): 11 s on 4 vCPUs (AMD EPYC).", "Our DFT code, r²SCAN single point, 5 runs (6 atoms): from 7 s (288 k-points, light settings) to 16 s (847 k-points) on 4 vCPUs (AMD EPYC), summing to 54 s.", "Our DFT code, r²SCAN relaxation (6 atoms, 375 k-points, 9 steps): 33 s on 4 vCPUs (AMD EPYC).", "Our DFT code, r²SCAN single point with band energies (6 atoms, 375 k-points, bands at 202 k-points): 17 s on 4 vCPUs (AMD EPYC).", "Our DFT code, r²SCAN single point with density of states (6 atoms, 196 k-points, 1,568-point k-mesh for the density of states): 13 s on 4 vCPUs (AMD EPYC).", "Our DFT code, r²SCAN+SOC single point with density of states (6 atoms, 196 k-points, 1,568-point k-mesh for the density of states): 19 s on 16 vCPUs (AMD EPYC).", "Together these used 14 vCPU-minutes."]}}